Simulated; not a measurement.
{"formula": "Ba2Si5N8", "space_group": "Pmn2_1", "property": "point defect", "of": {"defect": "interstitial H"}, "method": {"name": "DD-RSH-CAM supercell at one k-point, with the atoms held where r²SCAN left them after a search in PBEsol, and corrected for its size", "program": "VASP 6.6.1, with our DFT code for the band gap and the permittivities, and pydefect 0.10.1 for the correction", "known_error": "Hydrogen's levels were 0.13 eV from measured ones on average in eight semiconductors, though in wide gaps it came out deep where a shallow state is also seen."}, "notes": ["Charges from +1 to −1 were calculated, in a supercell of 120 atoms whose images lie 11.7 Å apart. There, at one mean-value k-point, away from Γ, VASP relaxed eleven defect structures with PBEsol, and then, with r²SCAN, the best at each charge that the defect held. A relaxation stops, often at its first step in the second functional, once it is predicted to gain under 4 meV more in the first or 8 meV in the second, and that gain is counted. One that runs out of steps may have up to 50 meV left. The size correction (after Kumagai and Oba) uses a static permittivity of 10.2 to 12.2 by axis.", "VASP then ran DD-RSH-CAM on four of the defect's structures and on the perfect cell, with the atoms held. Those are the states that were stable in r²SCAN or might become so, and the hybrid hasn't tested any other charge. The valence-band top is the perfect cell's highest level, moved by r²SCAN's step from its k-point to the true top, and the gap of 4.9 eV is DD-RSH-CAM's by our DFT code. DD-RSH-CAM's share of exact exchange falls from 100% at short range to 22% at long range, which is the inverse of the crystal's electronic permittivity, and is half way between at 0.3 Å.", "Only its likeliest places were calculated, so a lower one may have been missed. Only the nearest neighbours are listed, so longer bonds may be left out.", "The remaining notes are on the crystal's structure and ground state.", "The gap in r²SCAN is typically 20 to 30% too narrow, by our tests."], "values": {"host_band_gap_eV": 4.91, "stable_charges": [1, -1], "transition_levels": [{"charges": "+1/-1", "above_valence_band_eV": 3.16, "below_conduction_band_eV": 1.75}]}, "structure": {"cell": {"a": 5.784, "b": 6.968, "c": 9.387}, "sites": [["Ba", "2a", 0, 0.1201, 0], ["Ba", "2a", 0, 0.1442, 0.3676], ["Si", "2a", 0, 0.5804, 0.9072], ["Si", "2a", 0, 0.6001, 0.4712], ["Si", "2a", 0, 0.9475, 0.6903], ["Si", "4b", 0.2493, 0.6639, 0.1887], ["N", "2a", 0, 0.4235, 0.6031], ["N", "2a", 0, 0.5818, 0.0973], ["N", "2a", 0, 0.8014, 0.8386], ["N", "2a", 0, 0.8242, 0.5327], ["N", "4b", 0.2383, 0.0947, 0.6982], ["N", "4b", 0.2469, 0.554, 0.3611]], "relaxed_in": "r²SCAN", "starting_structure": "a calculated one from the Materials Project"}, "ground_state": {"method": "r²SCAN", "program": "our DFT code", "energy_above_hull_meV_per_atom": 0, "magnetic_order": "none"}, "notes_on_the_results": {"notes": ["As the Fermi level rises through the gap, the defect's charge goes from +1 to −1. (+1/−1) lies 3.16 eV above the valence-band top and 1.75 eV below the conduction-band bottom. It takes more than one electron at once (negative U), and there the charge 0 lies 1.01 eV higher.", "Counting from the valence-band top, the study from r²SCAN's energies, in HSE06's gap of 4.1 eV, has (+1/−1) at 2.62 eV. That puts (+1/−1) 1.51 eV below HSE06's conduction-band bottom.", "At a charge of +1, it has 1 N at 1.03 Å. At a charge of −1, it has 2 Si at 2.18 to 2.64 Å, 2 Ba at 2.31 to 2.34 Å and 3 N at 2.42 to 2.58 Å."]}, "run_times": {"this_property": ["Our DFT code, r²SCAN DFPT permittivity and Born charges with their ground state (30 atoms, 24 k-points, further k-points of its own for the field's response): 30 s on 16 vCPUs (AMD EPYC).", "Our DFT code, RPA@r²SCAN dielectric matrix at one q-point with its ground state (30 atoms, 2 k-points, 1,578 empty bands, 150 eV screening cutoff): 57 s on 16 vCPUs (AMD EPYC).", "Our DFT code, DD-RSH-CAM single point (30 atoms, 18 k-points): 99 s on 16 vCPUs (AMD EPYC).", "Our DFT code, DD-RSH-CAM's screened stand-in single point with band energies (30 atoms, 18 k-points, bands at 2 k-points): 1.9 min on 16 vCPUs (AMD EPYC).", "Our DFT code, r²SCAN single point (30 atoms, 24 k-points): 14 s on 4 vCPUs (AMD EPYC).", "Our DFT code, HSE06 single point with band energies (30 atoms, 18 k-points, bands at 2 k-points): 1.9 min on 16 vCPUs (AMD EPYC).", "Our DFT code, r²SCAN single point with band energies (30 atoms, 75 k-points, bands at 4 k-points): 9 s on 16 vCPUs (AMD EPYC).", "Our DFT code, r²SCAN DFPT Γ-point phonons, permittivity and Born charges with their ground state (30 atoms, 24 k-points, further k-points of its own for the field's response): 82 s on 16 vCPUs (AMD EPYC).", "pydefect, finite-size charge corrections, 18 runs: 2 to 6 s each on 4 vCPUs, summing to 56 s.", "Its runs, timed or not, include those on the perfect crystal, and the semilocal search for the defect's structures."]}}